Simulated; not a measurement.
{"formula": "Sr3Mn2N4", "space_group": "Pnna", "property": "refractive index and optical absorption", "method": {"name": "r²SCAN by independent particles, moved to HSE06's gap, without excitons, local fields, phonons or spin–orbit coupling", "program": "dft", "known_error": "We have no test on magnets, and in our tests on 54 other crystals with direct gaps over 1.2 eV, it missed the refractive index measured below the gap by 3% on average."}, "notes": ["HSE06 can hold up moments and open a false gap in a compound that is really a metal, as many with one d electron or a mixed valence are.", "The onsets share the error of HSE06's gap. In our tests on 44 magnetic insulators of 3d metals, HSE06 missed the measured gap, mostly an edge of absorption, by 0.7 eV on average, and was usually too wide.", "The remaining notes are on the crystal's structure and ground state.", "r²SCAN can choose the wrong magnetic order, or give one to a crystal that really has none."], "caution": "Some of these results are doubtful; see the notes after them.", "values": {"refractive_index_at_long_wavelengths": 2.88, "electronic_permittivity": 8.3, "refractive_index_at_589_nm": 2.9, "refractive_index_at_589_nm_by_polarisation": {"along a": 2.98, "along b": 3.14, "along c": 2.56}, "birefringence_at_long_wavelengths": 0.529, "birefringence_at_589_nm": 0.582, "abbe_number": null, "onset_of_direct_absorption_at_1_per_μm_eV": 1.47, "onset_above_band_gap_eV": 0.11, "onset_of_direct_absorption_at_10_per_μm_eV": 1.73, "direct_absorption_at_589_nm_per_μm": 20, "efficiency_of_an_ideal_solar_cell_0.5_μm_thick_by_direct_absorption_percent": 29.5}, "structure": {"cell": {"a": 5.852, "b": 10.029, "c": 9.561}, "sites": [["Sr", "4c", 0.25, 0, 0.0993], ["Sr", "8e", 0.1075, 0.1581, 0.4151], ["Mn", "4c", 0.25, 0, 0.7659], ["Mn", "4d", 0.6323, 0.25, 0.25], ["N", "8e", 0.0138, 0.0818, 0.666], ["N", "8e", 0.1397, 0.6382, 0.6304]], "relaxed_in": "r²SCAN", "starting_structure": "a calculated one from the Materials Project"}, "ground_state": {"method": "r²SCAN", "program": "dft", "energy_above_hull_meV_per_atom": 9, "magnetic_order": "antiferromagnetic"}, "notes_on_the_results": {"notes": ["Every transition is moved up by 0.85 eV, which makes the least direct gap 1.39 eV, as in HSE06. The band gap in HSE06 is 1.36 eV, and without phonons nothing is absorbed between the two.", "The transition across r²SCAN's least direct gap is forbidden or nearly so: its Kane energy 2|p|²/m is under 0.01 eV. The first transition at that point whose mean Kane energy is 1 eV or more lies 2.38 eV higher.", "Some polarisation reaches 1 per μm at 1.45 eV, and at 1.61 eV all of them do, a spread of 0.15 eV. By axis, it is first reached at 1.50 eV along a, 1.45 eV along b and 1.59 eV along c.", "Up to 8 eV, the mean ε₂, smoothed by 0.1 eV, has peaks of 6.7 at 1.9 eV, 6.2 at 2.8 eV, 7.2 at 4.4 eV and 6.2 at 6.1 eV.", "Light of 589 nm lies above the direct gap, so the index there is the real part of a complex one, which we haven't tested and which can change fast with the wavelength. The mean index doesn't rise from 656 nm to 486, where it is 3.53 and 3.12, so it has no Abbe number.", "Sunlight (AM1.5G) offers 34.2 mA/cm² above the band gap of 1.36 eV, of which a film 500 nm thick on a mirror, with no reflection at its front, absorbs 30.1. With only the radiative loss of a perfect absorber with that gap, a film's efficiency would be 29.5%. That is as uncertain as the absorption near the edge.", "The shift exceeds the gap that it corrects, so the strength of the absorption near the edge is uncertain. Where that absorption is strong, the index is uncertain too, even at long wavelengths. In a magnet one shift for all transitions is crude, and those within an ion's own shell, which colour many such crystals, are missing.", "The order of its spins splits polarisations that the given structure makes alike, so the spread of the onsets is unsure, and the birefringence may owe something to that order.", "The remaining notes are on the crystal's structure and ground state.", "Without a U, the gap in r²SCAN of a compound with moments on an open d shell can be several times too narrow."]}, "run_times": {"this_property": ["HSE06 single point with band energies (72 atoms, 6 k-points, bands at 1 k-point, spin-polarised): 83 s on 32 vCPUs (AMD EPYC).", "r²SCAN single point with independent-particle optics (72 atoms, 96 k-points, 48-point k-mesh for the optics, 750 bands, k·p interpolation between the k-points, spin-polarised): 13 min on 16 vCPUs (AMD EPYC).", "r²SCAN single point with independent-particle optics (72 atoms, 96 k-points, 1 k-point for the optics, 293 empty bands, spin-polarised): 4.5 min on 32 vCPUs (AMD EPYC).", "Together these used 6.7 vCPU-hours."]}}